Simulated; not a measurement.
{"formula": "ScHf2N3", "space_group": "P-3m1", "property": "plasma frequency and Fermi velocity", "method": {"name": "r²SCAN", "program": "The DFT code and BoltzTraP2 26.3.1", "known_error": "In our tests on 28 metals, its plasma frequencies missed the measured ones by 13% in the median and were mostly too high, most of all in the magnets Fe and FeSn, at 1.7 and 2.6 times the measured."}, "notes": ["BoltzTraP2 interpolated the bands from 6341 irreducible k-points. The sums over the Fermi surface are at 300 K, without spin–orbit coupling. The plasma frequency is Drude's, unscreened. All electrons are taken to have one mean free path λ, which isn't calculated. Correlations that make electrons heavier are left out."], "structure": {"cell": {"a": 3.192, "c": 7.823}, "sites": [["Sc", "1a", 0, 0, 0], ["Hf", "2d", "1/3", "2/3", 0.3326], ["N", "1b", 0, 0, 0.5], ["N", "2d", "1/3", "2/3", 0.8309]], "relaxed_in": "r²SCAN", "starting_structure": "a calculated one from the Open Quantum Materials Database"}, "values": {"plasma_frequency_eV": 6.95, "rms_fermi_velocity_1e5_m_per_s": 9.24, "resistivity_times_mean_free_path_1e-16_ohm_m2": 9.71, "lowest_plasma_frequency_eV": 6.28, "highest_plasma_frequency_eV": 7.26, "resistivity_times_mean_free_path_along_best_axis_1e-16_ohm_m2": 8.93, "resistivity_times_mean_free_path_along_worst_axis_1e-16_ohm_m2": 11.8}, "ground_state": {"method": "r²SCAN", "program": "dft", "energy_above_hull_meV_per_atom": 11, "magnetic_order": "none"}, "notes_on_the_results": {"notes": ["The plasma frequency is 7.26 eV in the ab plane and 6.28 along c, with a root mean square of 6.95. On their own k-mesh, these sums have 0.25 states per eV and atom at the Fermi level.", "The resistivity times λ is 8.93 × 10⁻¹⁶ Ω m² in the ab plane and 11.8 along c, with a harmonic mean of 9.71."]}, "run_times": {"this_property": ["r²SCAN single point with band energies, 6 runs (6 atoms, 576 k-points): from 6 s (bands at 119 k-points) to 18 s (bands at 320 k-points) on 4 vCPUs (AMD EPYC), summing to 65 s.", "r²SCAN single point with band energies, 5 runs (6 atoms, 576 k-points): from 10 s (bands at 846 k-points) to 18 s (bands at 2,114 k-points) on 16 vCPUs (AMD EPYC), summing to 69 s.", "BoltzTraP2, band interpolation and Boltzmann transport, 4 runs (6 atoms, 3 bands): from 7 s (119 irreducible k-points) to 23 s (2,234 irreducible k-points) on 4 vCPUs (AMD EPYC), summing to 45 s.", "BoltzTraP2, band interpolation and Boltzmann transport (6 atoms, 3 bands, 6,341 irreducible k-points): 3.3 min on 32 vCPUs (AMD EPYC).", "Together these used 2.2 vCPU-hours."]}}